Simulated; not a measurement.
{"formula": "Sc4PN2", "space_group": "Cmcm", "property": "magnetic moments under pressure", "method": {"name": "r²SCAN, from cells of slightly less and more volume with the shape and atoms relaxed, at 0 K", "program": "dft", "known_error": "In our tests of r²SCAN on three strongly magnetic metals, the net moment's fall with pressure was within 12% of the measured one in two of them, but three times too small in YFe₂, and in 29 crystals whose d ln m/d ln V was 1 or more, another meta-GGA found no magnetic order in half, and typically differed by a factor of two in the rest."}, "caution": "The crystal's structure or ground state is in some doubt; see the notes after the results.", "structure": {"cell": {"a": 3.379, "b": 10.831, "c": 11.114}, "sites": [["Sc", "4a", 0, 0, 0], ["Sc", "4c", 0, 0.4292, 0.25], ["Sc", "8f", 0, 0.264, 0.6083], ["P", "4c", 0, 0.1082, 0.25], ["N", "8f", 0, 0.3638, 0.0601]], "relaxed_in": "r²SCAN", "starting_structure": "a calculated one from the Alexandria database"}, "values": {"log_moment_slope_with_log_volume": -0.12, "hydrostatic_bulk_modulus_GPa": 143}, "ground_state": {"method": "r²SCAN", "program": "dft", "energy_above_hull_meV_per_atom": 78, "magnetic_order": "ferromagnetic", "kind_of_order_is_decided_in_this_method": false}, "notes_on_the_results": {"notes": ["With 2% less and more volume (steps of 0.02 in ln V), and the shape and atoms relaxed, in the same magnetic order, the pressure changes by +2.98 and −2.75 GPa, which is a bulk modulus of 143 GPa. Each 1% of volume changes a by 0.32%, b by 0.35% and c by 0.33%.", "The integral of the spin density's size, which is 0.12 μB per atom, changes by +0.22% when squeezed and by −0.25% when stretched, so d ln m/d ln V is −0.12. The net moment changes by +0.002 and −0.003 μB per formula unit.", "The remaining notes are on the crystal's structure and ground state.", "The magnetic order is undecided, since a rougher run with opposed spins, which are slight within the atomic spheres, ended near or below parallel spins and wasn't followed up. DFT often gives a metal weak moments that the real one lacks, so this one's may not be real."]}, "run_times": {"this_property": ["r²SCAN relaxation in a fixed cell, 6 runs (14 atoms, 450 k-points, spin-polarised): from 16 s (2 steps) to 97 s (4 steps) on 16 vCPUs, summing to 5.2 min."]}}